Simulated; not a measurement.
{"formula": "K3CeNp2O9", "space_group": "Cm", "property": "band gap", "method": {"name": "HSE06, without phonons or spin–orbit coupling", "program": "dft", "known_error": "We have no test on such magnets, and in our tests on four magnetic dioxides of actinides HSE06 missed the measured gap by 0.3 eV on average."}, "notes": ["The least direct gap is taken within one spin.", "HSE06 with spin–orbit coupling isn't set up here for magnets.", "Spin–orbit coupling, which is left out, splits a partly filled f shell, and may change this gap markedly.", "Coordinates of k are in the reciprocal axes of the conventional cell.", "The remaining notes are on the crystal's structure and ground state.", "A partly filled 5f shell has several states in r²SCAN, and a calculation can end in one that is up to 0.1 eV per atom above the lowest, with another gap and another ranking of the magnetic orders. An order of the 5f electrons can distort a crystal far more here than it really does: in our tests it strained a cubic one by 3.5%.", "The ground state's moments on neptunium are the spins alone, without the orbital moments that spin–orbit coupling brings. The real moments on neptunium, and their order, may be quite different, or they may vanish.", "r²SCAN puts the filled 5f levels of neptunium too high and the empty ones too low, so the real gap may be much wider than r²SCAN's, as it was by 1.5 to 2 eV in our tests of three dioxides.", "The ground state's two gaps alone don't show whether spin–orbit coupling has inverted the bands.", "r²SCAN can choose the wrong magnetic order, or give one to a crystal that really has none."], "values": {"band_gap_eV": 2.74, "gap_type": "between opposite spins", "valence_top_at": "zone-boundary point k = (1, 0, 0)", "conduction_bottom_at": "zone-boundary point k = (0, 0, 0.5)", "least_direct_gap_eV": 2.94, "least_direct_gap_at": "zone-boundary point k = (1, 0, 0)", "band_gap_with_spin_orbit_eV": null}, "structure": {"cell": {"a": 10.572, "b": 6.087, "c": 7.434, "beta": 90.32}, "sites": [["K", "2a", 0, 0, 0], ["K", "2a", 0.3329, 0, 0.3293], ["K", "2a", 0.6656, 0, 0.6638], ["Ce", "2a", 0.6649, 0, 0.1662], ["Np", "2a", 0.0008, 0, 0.4988], ["Np", "2a", 0.3328, 0, 0.8285], ["O", "2a", 0.1549, 0, 0.6682], ["O", "2a", 0.499, 0, 0.983], ["O", "2a", 0.8501, 0, 0.3357], ["O", "4b", 0.0896, 0.2477, 0.3386], ["O", "4b", 0.2584, 0.235, 0.9874], ["O", "4b", 0.4053, 0.2375, 0.6656]], "relaxed_in": "r²SCAN", "starting_structure": "a calculated one from the Alexandria database"}, "ground_state": {"method": "r²SCAN", "program": "dft", "energy_above_hull_meV_per_atom": 44, "band_gap_eV": 0.73, "band_gap_with_spin_orbit_eV": 0.47, "magnetic_order": "ferrimagnetic"}, "notes_on_the_results": {"notes": ["The valence top is in the majority spin, and the conduction bottom in the other.", "The remaining notes are on the crystal's structure and ground state.", "The crystal's relaxation began in space group P-3m1 with 15 atoms in the primitive cell, and didn't keep that symmetry."]}, "run_times": {"this_property": ["HSE06 single point with band energies, 2 runs (15 atoms, 36 k-points, bands at 4 k-points, spin-polarised): 7.7 min each on 16 vCPUs (Intel Xeon).", "PBEsol+U single point, 2 runs (15 atoms, 16 k-points, spin-polarised): 33 to 77 s each on 4 vCPUs (Intel Xeon).", "PBEsol+U search for the lowest filling of the orbitals (15 atoms, 16 k-points, spin-polarised, light settings): 1.9 min on 4 vCPUs (Intel Xeon).", "Together these used 4.4 vCPU-hours."]}}